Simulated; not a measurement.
{"formula": "CsKZrS3", "space_group": "C2/c", "property": "spin–orbit splittings at the band edges", "method": {"name": "r²SCAN with spin–orbit coupling", "program": "dft", "known_error": "In our tests on 11 semiconductors with no atom heavier than tellurium, r²SCAN's split-off energies were typically 5% under the measured ones (in Carrier and Wei, arXiv:cond-mat/0403409), while its gaps are usually too narrow, and its spin splittings have had only one test against measurement (Sakano et al., arXiv:1205.3005)."}, "notes": ["The bands, and so the gap, were made self-consistent with spin–orbit coupling, with no atom moved.", "The crystal has an inversion, which with time reversal keeps every level twofold, so no band's spins are split.", "Coordinates of k are in the reciprocal axes of the conventional cell.", "The remaining notes are on the crystal's structure and ground state.", "The gap in r²SCAN+rVV10 is typically 20 to 30% too narrow, by our tests."], "values": {"r²SCAN_gap_without_the_coupling_eV": 2.41, "r²SCAN_gap_with_the_coupling_eV": 2.41, "valence_top_at": "near k = (0, 0.33, 0)", "conduction_bottom_at": "near k = (0.22, 1, 0.28)", "valence_spin_splitting_meV": 0, "valence_spin_splitting_coefficient_α_eV_Å": 0, "conduction_spin_splitting_meV": 0, "conduction_spin_splitting_coefficient_α_eV_Å": 0}, "structure": {"cell": {"a": 7.427, "b": 14.812, "c": 6.937, "beta": 102.75}, "sites": [["Cs", "4e", 0, 0.2561, 0.25], ["K", "4e", 0, 0.5879, 0.25], ["Zr", "4e", 0, 0.9522, 0.25], ["S", "4e", 0, 0.792, 0.25], ["S", "8f", 0.2179, 0.0408, 0.5029]], "relaxed_in": "r²SCAN+rVV10", "starting_structure": "a calculated one from the Alexandria database"}, "ground_state": {"method": "r²SCAN+rVV10", "program": "dft", "energy_above_hull_meV_per_atom": 22, "magnetic_order": "none"}, "notes_on_the_results": {"notes": ["Without the coupling, the valence edge at Γ has three levels within 219 meV. With it, the second pair of levels there lies 110 meV lower than the first, and the third 217 meV lower. The closest fit to one threefold level has a split-off energy of under 1 meV. That doesn't count as a value, since unrelated levels can fit so small an energy by chance.", "Without the coupling, the conduction edge isn't a threefold level that lies clear of the other bands, so it gets no split-off energy."]}, "run_times": {"this_property": ["r²SCAN single point, 2 runs (12 atoms): 10 s (24 k-points) and 27 s (120 k-points) on 4 vCPUs (Intel Xeon).", "r²SCAN single point with band energies (12 atoms, 24 k-points, bands at 82 k-points): 7 s on 16 vCPUs (AMD EPYC).", "r²SCAN single point with band energies (12 atoms, 24 k-points, bands at 40 k-points): 24 s on 4 vCPUs (Intel Xeon).", "r²SCAN+SOC single point with band energies (12 atoms, 24 k-points, with a search for the band edges over many further k-points): 9 s on 16 vCPUs (AMD EPYC).", "Together these used 8.3 vCPU-minutes."]}}